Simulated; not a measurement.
{"series": "Dopants on 6.25% of the Te sites of ZnTe (1.1×10²¹ cm⁻³)", "what_changes": "the dopant", "about": "These values are gathered from the members' own records, and the series may have further members that aren't given here. A pair of members is compared in the methods that have both. The methods disagree on it if two put it in opposite orders, each by more than any stated margin, and it's otherwise too close to tell if one is within that margin. Signs are counted likewise. A percentage is null where the mean size is within the margin. Agreement between methods doesn't show that they're right.", "quantities": [{"quantity": "free electrons for each dopant, with holes negative", "methods_and_checks": ["Plane-wave PAW calculations in VASP 6.6.1 (our patched build) of ordered supercells with the undoped lattice, on r²SCAN's structures (with rVV10 in a layered host), with no spin–orbit coupling. Our own script unfolds their bands onto the host's."], "agreement": {"margin": 0.15, "all methods": {"on_each_pair's_order": {"agree": 12, "disagree": 0, "too_close_to_tell": 9}}, "r²SCAN against HSE06": {"on_each_pair's_order": {"agree": 12, "disagree": 0, "too_close_to_tell": 9}, "mean_difference": 0.0, "mean_absolute_difference_as_percent_of_the_mean_size": 0.0}, "TASK against HSE06": {"on_each_pair's_order": {"agree": 12, "disagree": 0, "too_close_to_tell": 9}, "mean_difference": 0.0, "mean_absolute_difference_as_percent_of_the_mean_size": 0.0}, "LAK against HSE06": {"on_each_pair's_order": {"agree": 12, "disagree": 0, "too_close_to_tell": 9}, "mean_difference": 0.0, "mean_absolute_difference_as_percent_of_the_mean_size": 0.0}}}, {"quantity": "the change in the gap between the host's band edges, at the undoped lattice, in eV", "methods_and_checks": ["Plane-wave PAW calculations in VASP 6.6.1 (our patched build) of ordered supercells with the undoped lattice, on r²SCAN's structures (with rVV10 in a layered host), with no spin–orbit coupling. Our own script unfolds their bands onto the host's. None of these functionals has the carriers' dynamical screening, which narrows a real doped crystal's gap, and only the hybrid has part of their exchange. The gap's narrowing by carriers missed our check: for Si in β-Ga₂O₃ and Zn in GaAs, HSE06 gave only about 12% of that inferred from measurements, and the meta-GGAs about 5%. For 11 isovalent dopants in tetrahedral hosts and In₂O₃, HSE06's change of gap, with the lattice free, always had the measured sign, and a median error of 0.02 eV, or 18% (15 to 34% in the meta-GGAs). It missed our check on the differences between one host's dopants. The array's shape matters. For 147 dopants in two shapes of cell, scaled to one concentration, r²SCAN's change of gap differed by a median of 0.012 eV (28% of it), and for one in ten by over 0.04 eV, or more than its own size. The edges are the host's own, at Γ and at Γ, and each is the mean of any states that the dopant splits, at one k-point of the cell. Its own states, a split-off one or another valley may lie further into the gap."], "agreement": {"margin": 0.01, "all methods": {"on_each_pair's_order": {"agree": 21, "disagree": 0}}, "r²SCAN against HSE06": {"on_each_pair's_order": {"agree": 21, "disagree": 0}, "mean_difference": 0.0284, "mean_absolute_difference_as_percent_of_the_mean_size": 14.1}, "TASK against HSE06": {"on_each_pair's_order": {"agree": 21, "disagree": 0}, "mean_difference": 0.0181, "mean_absolute_difference_as_percent_of_the_mean_size": 18.6}, "LAK against HSE06": {"on_each_pair's_order": {"agree": 21, "disagree": 0}, "mean_difference": 0.00557, "mean_absolute_difference_as_percent_of_the_mean_size": 10.4}}}, {"quantity": "the change in the gap once the lattice is free, in eV", "methods_and_checks": ["Plane-wave PAW calculations in VASP 6.6.1 (our patched build) of ordered supercells with the undoped lattice, on r²SCAN's structures (with rVV10 in a layered host), with no spin–orbit coupling. Our own script unfolds their bands onto the host's. None of these functionals has the carriers' dynamical screening, which narrows a real doped crystal's gap, and only the hybrid has part of their exchange. The gap's narrowing by carriers missed our check: for Si in β-Ga₂O₃ and Zn in GaAs, HSE06 gave only about 12% of that inferred from measurements, and the meta-GGAs about 5%. For 11 isovalent dopants in tetrahedral hosts and In₂O₃, HSE06's change of gap, with the lattice free, always had the measured sign, and a median error of 0.02 eV, or 18% (15 to 34% in the meta-GGAs). It missed our check on the differences between one host's dopants. The array's shape matters. For 147 dopants in two shapes of cell, scaled to one concentration, r²SCAN's change of gap differed by a median of 0.012 eV (28% of it), and for one in ten by over 0.04 eV, or more than its own size. The edges are the host's own, at Γ and at Γ, and each is the mean of any states that the dopant splits, at one k-point of the cell. Its own states, a split-off one or another valley may lie further into the gap. To that is added the undoped host's change of gap, in r²SCAN, under the strain that would free the doped cell."], "agreement": {"margin": 0.01, "all methods": {"on_each_pair's_order": {"agree": 20, "disagree": 0, "too_close_to_tell": 1}}, "r²SCAN against HSE06": {"on_each_pair's_order": {"agree": 20, "disagree": 0, "too_close_to_tell": 1}, "mean_difference": 0.0281, "mean_absolute_difference_as_percent_of_the_mean_size": 17.8}, "TASK against HSE06": {"on_each_pair's_order": {"agree": 20, "disagree": 0, "too_close_to_tell": 1}, "mean_difference": 0.018, "mean_absolute_difference_as_percent_of_the_mean_size": 23.5}, "LAK against HSE06": {"on_each_pair's_order": {"agree": 20, "disagree": 0, "too_close_to_tell": 1}, "mean_difference": 0.00571, "mean_absolute_difference_as_percent_of_the_mean_size": 13.3}}}, {"quantity": "the Fermi level's depth into the valence band, in eV", "methods_and_checks": ["Plane-wave PAW calculations in VASP 6.6.1 (our patched build) of ordered supercells with the undoped lattice, on r²SCAN's structures (with rVV10 in a layered host), with no spin–orbit coupling. Our own script unfolds their bands onto the host's. The rise of the absorption edge, or of the Fermi level over the valence edge, missed our check: for 10 donors in oxides and GaN, HSE06's was always above the measured one, by a median of 0.24 eV, or 82%, and the meta-GGAs' by 0.23 to 0.29 eV. It had the right order in 39 of the 41 pairs of one lab's samples that differ by over 0.05 eV. Between two shapes of cell, for 120 donors and acceptors in r²SCAN, the dopant's effect on the Fermi level differed by a median of 0.006 eV (2% of its depth), and for one in ten by over 0.04 eV (9%). Its effect on the mass differed by under 4% of the mass for nine in ten."], "agreement": {"margin": 0.03, "all methods": {"on_each_pair's_order": {"agree": 2, "disagree": 0, "too_close_to_tell": 4}}, "r²SCAN against HSE06": {"on_each_pair's_order": {"agree": 2, "disagree": 0, "too_close_to_tell": 4}, "mean_difference": -0.0065, "mean_absolute_difference_as_percent_of_the_mean_size": 2.9}, "TASK against HSE06": {"on_each_pair's_order": {"agree": 3, "disagree": 0, "too_close_to_tell": 3}, "mean_difference": -0.0025, "mean_absolute_difference_as_percent_of_the_mean_size": 2.2}, "LAK against HSE06": {"on_each_pair's_order": {"agree": 3, "disagree": 0, "too_close_to_tell": 3}, "mean_difference": -0.00625, "mean_absolute_difference_as_percent_of_the_mean_size": 2.8}}}, {"quantity": "the holes' optical mass, in free electron masses", "methods_and_checks": ["Plane-wave PAW calculations in VASP 6.6.1 (our patched build) of ordered supercells with the undoped lattice, on r²SCAN's structures (with rVV10 in a layered host), with no spin–orbit coupling. Our own script unfolds their bands onto the host's. The masses missed our check against measured plasma energies: for 10 pairs of host and dopant, HSE06's median error was 32%, and the meta-GGAs' 19 to 34%. In HSE06, Mo in In₂O₃ got no mass, and counts as a miss. P in Ge was within 1%, Sn in In₂O₃ about 10% too light, C in GaAs 45% too heavy, and Nb in SrTiO₃ 65% too light. Two labs' masses for Al in ZnO themselves differ by a factor of 1.8. Between two shapes of cell, for 120 donors and acceptors in r²SCAN, the dopant's effect on the Fermi level differed by a median of 0.006 eV (2% of its depth), and for one in ten by over 0.04 eV (9%). Its effect on the mass differed by under 4% of the mass for nine in ten."], "agreement": {"margin": 0.04, "all methods": {"on_each_pair's_order": {"agree": 1, "disagree": 0, "too_close_to_tell": 5}}, "r²SCAN against HSE06": {"on_each_pair's_order": {"agree": 1, "disagree": 0, "too_close_to_tell": 5}, "mean_difference": 0.0165, "mean_absolute_difference_as_percent_of_the_mean_size": 3.1}, "TASK against HSE06": {"on_each_pair's_order": {"agree": 1, "disagree": 0, "too_close_to_tell": 5}, "mean_difference": 0.0132, "mean_absolute_difference_as_percent_of_the_mean_size": 2.5}, "LAK against HSE06": {"on_each_pair's_order": {"agree": 1, "disagree": 0, "too_close_to_tell": 5}, "mean_difference": 0.0235, "mean_absolute_difference_as_percent_of_the_mean_size": 4.4}}}, {"quantity": "the holes' optical mass over that of the undoped host's rigid bands with as many, less one, in %", "methods_and_checks": ["Plane-wave PAW calculations in VASP 6.6.1 (our patched build) of ordered supercells with the undoped lattice, on r²SCAN's structures (with rVV10 in a layered host), with no spin–orbit coupling. Our own script unfolds their bands onto the host's. Between two shapes of cell, for 120 donors and acceptors in r²SCAN, the dopant's effect on the Fermi level differed by a median of 0.006 eV (2% of its depth), and for one in ten by over 0.04 eV (9%). Its effect on the mass differed by under 4% of the mass for nine in ten."], "agreement": {"margin": 8.0, "all methods": {"on_each_pair's_order": {"agree": 1, "disagree": 0, "too_close_to_tell": 5}}, "r²SCAN against HSE06": {"on_each_pair's_order": {"agree": 1, "disagree": 0, "too_close_to_tell": 5}, "mean_difference": 1.25, "mean_absolute_difference_as_percent_of_the_mean_size": null}, "TASK against HSE06": {"on_each_pair's_order": {"agree": 1, "disagree": 0, "too_close_to_tell": 5}, "mean_difference": 1.75, "mean_absolute_difference_as_percent_of_the_mean_size": null}, "LAK against HSE06": {"on_each_pair's_order": {"agree": 1, "disagree": 0, "too_close_to_tell": 5}, "mean_difference": 1.75, "mean_absolute_difference_as_percent_of_the_mean_size": null}}}, {"quantity": "the rise of the vertical absorption edge with holes, at the undoped lattice, in eV", "methods_and_checks": ["Plane-wave PAW calculations in VASP 6.6.1 (our patched build) of ordered supercells with the undoped lattice, on r²SCAN's structures (with rVV10 in a layered host), with no spin–orbit coupling. Our own script unfolds their bands onto the host's. None of these functionals has the carriers' dynamical screening, which narrows a real doped crystal's gap, and only the hybrid has part of their exchange. The rise of the absorption edge, or of the Fermi level over the valence edge, missed our check: for 10 donors in oxides and GaN, HSE06's was always above the measured one, by a median of 0.24 eV, or 82%, and the meta-GGAs' by 0.23 to 0.29 eV. It had the right order in 39 of the 41 pairs of one lab's samples that differ by over 0.05 eV."], "agreement": {"margin": 0.03, "all methods": {"on_each_pair's_order": {"agree": 6, "disagree": 0}}, "r²SCAN against HSE06": {"on_each_pair's_order": {"agree": 6, "disagree": 0}, "mean_difference": 0.015, "mean_absolute_difference_as_percent_of_the_mean_size": 7.1}, "TASK against HSE06": {"on_each_pair's_order": {"agree": 6, "disagree": 0}, "mean_difference": -0.012, "mean_absolute_difference_as_percent_of_the_mean_size": 13.1}, "LAK against HSE06": {"on_each_pair's_order": {"agree": 6, "disagree": 0}, "mean_difference": -0.00775, "mean_absolute_difference_as_percent_of_the_mean_size": 9.1}}}, {"quantity": "the lattice's mean linear strain over the dopants' density, in Å³", "methods_and_checks": [{"for": ["N", "P", "As", "Sb"], "about": "r²SCAN in VASP 6.6.1 (our patched build): the stress of an ordered supercell, relaxed at the undoped lattice, over the host's stiffness. Against measured lattices, for 17 dopants in Si, Ge, diamond, GaAs, GaSb and two oxides, the median error in the strain over the dopants' density was 0.25 Å³, or 9%, with every sign right, which passed our check. In those oxides, Nb's in SrTiO₃ was 1% too large, and Sn's in In₂O₃ 37% too small. It has no layered host."}, {"for": ["Cl", "Br", "I"], "about": "r²SCAN in VASP 6.6.1 (our patched build): the stress of an ordered supercell, relaxed at the undoped lattice, over the host's stiffness. Against measured lattices, for 17 dopants in Si, Ge, diamond, GaAs, GaSb and two oxides, the median error in the strain over the dopants' density was 0.25 Å³, or 9%, with every sign right, which passed our check. In those oxides, Nb's in SrTiO₃ was 1% too large, and Sn's in In₂O₃ 37% too small. It has no layered host. "}]}, {"quantity": "the scattering potential for holes, in eV Å³", "methods_and_checks": ["Plane-wave PAW calculations in VASP 6.6.1 (our patched build) of ordered supercells with the undoped lattice, on r²SCAN's structures (with rVV10 in a layered host), with no spin–orbit coupling. Our own script unfolds their bands onto the host's. The array folds host states near the valence edge onto each other, and the dopant's self-consistent potential mixes them. The scattering potential is the root-mean-square matrix element between those that first become nearly level, about 0.23 eV from the edge and 0.73 Å⁻¹ apart, times the cell's volume. Where a second band is nearly level at the same wavevector, the mean includes the element with it too, which may be zero by symmetry. In the Born approximation the rate of scattering between them goes as its square. It isn't a mobility, and says nothing of scattering between other states. It's left out where the dopant mixes them strongly with further levels. It hasn't been checked against measurements."], "agreement": {"margin": 10.0, "all methods": {"on_each_pair's_order": {"agree": 5, "disagree": 0, "too_close_to_tell": 1}}, "r²SCAN against HSE06": {"on_each_pair's_order": {"agree": 5, "disagree": 0, "too_close_to_tell": 1}, "mean_difference": -6.0, "mean_absolute_difference_as_percent_of_the_mean_size": 8.0}, "TASK against HSE06": {"on_each_pair's_order": {"agree": 5, "disagree": 0, "too_close_to_tell": 1}, "mean_difference": -1.5, "mean_absolute_difference_as_percent_of_the_mean_size": 8.6}, "LAK against HSE06": {"on_each_pair's_order": {"agree": 5, "disagree": 0, "too_close_to_tell": 1}, "mean_difference": -4.5, "mean_absolute_difference_as_percent_of_the_mean_size": 5.2}}}, {"quantity": "the scattering potential for electrons, in eV Å³", "methods_and_checks": ["Plane-wave PAW calculations in VASP 6.6.1 (our patched build) of ordered supercells with the undoped lattice, on r²SCAN's structures (with rVV10 in a layered host), with no spin–orbit coupling. Our own script unfolds their bands onto the host's. The array folds host states near the conduction edge onto each other, and the dopant's self-consistent potential mixes them. The scattering potential is the root-mean-square matrix element between those that first become nearly level, about 0.39 eV from the edge and 1.03 Å⁻¹ apart, times the cell's volume. Where a second band is nearly level at the same wavevector, the mean includes the element with it too, which may be zero by symmetry. In the Born approximation the rate of scattering between them goes as its square. It isn't a mobility, and says nothing of scattering between other states. It's left out where the dopant mixes them strongly with further levels. It hasn't been checked against measurements."], "agreement": {"margin": 10.0, "all methods": {"on_each_pair's_order": {"agree": 3, "disagree": 0}}, "r²SCAN against HSE06": {"on_each_pair's_order": {"agree": 3, "disagree": 0}, "mean_difference": -8.67, "mean_absolute_difference_as_percent_of_the_mean_size": 10.4}, "TASK against HSE06": {"on_each_pair's_order": {"agree": 3, "disagree": 0}, "mean_difference": -13.3, "mean_absolute_difference_as_percent_of_the_mean_size": 16.1}, "LAK against HSE06": {"on_each_pair's_order": {"agree": 3, "disagree": 0}, "mean_difference": -7.67, "mean_absolute_difference_as_percent_of_the_mean_size": 9.2}}}, {"quantity": "the Fermi level's depth into the conduction band, in eV", "methods_and_checks": ["Plane-wave PAW calculations in VASP 6.6.1 (our patched build) of ordered supercells with the undoped lattice, on r²SCAN's structures (with rVV10 in a layered host), with no spin–orbit coupling. Our own script unfolds their bands onto the host's. The rise of the absorption edge, or of the Fermi level over the valence edge, missed our check: for 10 donors in oxides and GaN, HSE06's was always above the measured one, by a median of 0.24 eV, or 82%, and the meta-GGAs' by 0.23 to 0.29 eV. It had the right order in 39 of the 41 pairs of one lab's samples that differ by over 0.05 eV. Between two shapes of cell, for 120 donors and acceptors in r²SCAN, the dopant's effect on the Fermi level differed by a median of 0.006 eV (2% of its depth), and for one in ten by over 0.04 eV (9%). Its effect on the mass differed by under 4% of the mass for nine in ten."]}, {"quantity": "the electrons' optical mass, in free electron masses", "methods_and_checks": ["Plane-wave PAW calculations in VASP 6.6.1 (our patched build) of ordered supercells with the undoped lattice, on r²SCAN's structures (with rVV10 in a layered host), with no spin–orbit coupling. Our own script unfolds their bands onto the host's. The masses missed our check against measured plasma energies: for 10 pairs of host and dopant, HSE06's median error was 32%, and the meta-GGAs' 19 to 34%. In HSE06, Mo in In₂O₃ got no mass, and counts as a miss. P in Ge was within 1%, Sn in In₂O₃ about 10% too light, C in GaAs 45% too heavy, and Nb in SrTiO₃ 65% too light. Two labs' masses for Al in ZnO themselves differ by a factor of 1.8. Between two shapes of cell, for 120 donors and acceptors in r²SCAN, the dopant's effect on the Fermi level differed by a median of 0.006 eV (2% of its depth), and for one in ten by over 0.04 eV (9%). Its effect on the mass differed by under 4% of the mass for nine in ten."], "agreement": {"margin": 0.02, "all methods": {"on_each_pair's_order": {"agree": 0, "disagree": 0, "too_close_to_tell": 1}}, "r²SCAN against HSE06": {"on_each_pair's_order": {"agree": 1, "disagree": 0}, "mean_difference": 0.0055, "mean_absolute_difference_as_percent_of_the_mean_size": 1.9}, "TASK against HSE06": {"on_each_pair's_order": {"agree": 0, "disagree": 0, "too_close_to_tell": 1}, "mean_difference": 0.026, "mean_absolute_difference_as_percent_of_the_mean_size": 8.8}, "LAK against HSE06": {"on_each_pair's_order": {"agree": 0, "disagree": 0, "too_close_to_tell": 1}, "mean_difference": 0.0075, "mean_absolute_difference_as_percent_of_the_mean_size": 2.9}}}, {"quantity": "the electrons' optical mass over that of the undoped host's rigid bands with as many, less one, in %", "methods_and_checks": ["Plane-wave PAW calculations in VASP 6.6.1 (our patched build) of ordered supercells with the undoped lattice, on r²SCAN's structures (with rVV10 in a layered host), with no spin–orbit coupling. Our own script unfolds their bands onto the host's. Between two shapes of cell, for 120 donors and acceptors in r²SCAN, the dopant's effect on the Fermi level differed by a median of 0.006 eV (2% of its depth), and for one in ten by over 0.04 eV (9%). Its effect on the mass differed by under 4% of the mass for nine in ten."], "agreement": {"margin": 8.0, "all methods": {"on_each_pair's_order": {"agree": 0, "disagree": 0, "too_close_to_tell": 1}}, "r²SCAN against HSE06": {"on_each_pair's_order": {"agree": 0, "disagree": 0, "too_close_to_tell": 1}, "mean_difference": -1.0, "mean_absolute_difference_as_percent_of_the_mean_size": null}, "TASK against HSE06": {"on_each_pair's_order": {"agree": 0, "disagree": 0, "too_close_to_tell": 1}, "mean_difference": -1.5, "mean_absolute_difference_as_percent_of_the_mean_size": null}, "LAK against HSE06": {"on_each_pair's_order": {"agree": 0, "disagree": 0, "too_close_to_tell": 1}, "mean_difference": -3.0, "mean_absolute_difference_as_percent_of_the_mean_size": null}}}, {"quantity": "the rise of the vertical absorption edge with electrons, at the undoped lattice, in eV", "methods_and_checks": ["Plane-wave PAW calculations in VASP 6.6.1 (our patched build) of ordered supercells with the undoped lattice, on r²SCAN's structures (with rVV10 in a layered host), with no spin–orbit coupling. Our own script unfolds their bands onto the host's. None of these functionals has the carriers' dynamical screening, which narrows a real doped crystal's gap, and only the hybrid has part of their exchange. The rise of the absorption edge, or of the Fermi level over the valence edge, missed our check: for 10 donors in oxides and GaN, HSE06's was always above the measured one, by a median of 0.24 eV, or 82%, and the meta-GGAs' by 0.23 to 0.29 eV. It had the right order in 39 of the 41 pairs of one lab's samples that differ by over 0.05 eV."]}]}